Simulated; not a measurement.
{"property": "core-level binding energies and their shifts (XPS)", "surface": "bare Cu(111)", "species": "AsCl3 (arsenic trichloride), after a reaction on the surface. It is split into As (bonded to the surface's Cu) and 3 × Cl (bonded to the surface's Cu). Within the adsorbate 3 As–Cl bonds opened.", "structure_from": "r²SCAN+rVV10 in our DFT code relaxed it, after a search with a learned potential. That search was for the whole adsorbate and met this product on the way, so other products may lie lower, and the barrier to it wasn't calculated. In that functional it lies at -4.44 eV from the clean slab and the free adsorbate.", "series": ["Core levels of the products of the adsorption of compounds of As on bare Cu(111), changing the ligands", "Core levels of the products of the adsorption of the compounds MCl3 on bare Cu(111), changing the central atom M", "Core levels of the products of the adsorption of AsCl3 on the metals, nitrides and oxides that meet in selective deposition, changing the surface"], "slab": "The slab was cut from the bulk crystal, with 4 atomic layers. The lowest 2 are held at the bulk's places. Here its cell has 64 Cu, As and 3 Cl in all, on 0.88 nm², which makes 1.14 of the added species per nm².", "definition": "A binding energy is the energy that takes one electron out of that atom's core shell, with the other electrons relaxed and the nuclei held, as in the main line of an X-ray photoelectron spectrum (XPS). It counts from the Fermi level. For a shift from a gas, the clean face's work function is added. A shift is this line less the other, so that a positive one is a higher binding energy. Its initial-state part is the change in the depth of the shell's Kohn–Sham level without a hole, and its final-state part is the rest, which is negative where the hole is better screened. Satellites, multiplets and vibrations are left out.", "method": "Plane-wave PAW DFT in VASP 6.6.1, in r²SCAN, RPBE and PBEsol, all on that one structure, with a cutoff of 450 eV, real-space projectors, Gaussian smearing of 0.15 eV, a shifted 4×4 mesh, and the Coulomb kernel cut off across the vacuum. The PAW files are Cu, As_GW and Cl_GW. Each energy is the difference of two self-consistent total energies, with and without the hole (ΔSCF). The hole is spherical and has no spin, and the rest of the core is frozen. The runs have no spin. The electron goes to the Fermi level. Our own classical correction, for a charge and its mirror image with the calculated dipole, takes out the repulsion of the hole's periodic images. Charges are Bader's, from critic2, and count the hole's own. They're only a rough guide to a shift, since a hole makes its atom's basin swell, and the border between two atoms of one element moves easily. So a species' gain of Bader electrons overstates what the hole draws from the slab, most of all where its atom is bonded to the surface. A bond here is a distance within about 0.4 Å of the sum of two covalent radii.", "scale": "The calculation gives only differences, so each functional is made to match one measured line of each element, which no shift depends on: As 3d5/2 at 41.7 eV from the Fermi level in arsenic (as given by the X-Ray Data Booklet); Cl 2p3/2 at 207.39 eV in HCl gas (as given by Beach, 1985); Cu 2p3/2 at 932.7 eV from the Fermi level in copper (as given by the X-Ray Data Booklet).", "known_errors": "Our lab check was on faces of metals, clean and with atoms or small molecules. r²SCAN missed 19 measured shifts of the substrate's own top atoms by 0.07 eV on average, or 20% of their mean size (RPBE by 0.06 eV and PBEsol by 0.06 eV), and by 0.1 at most, and had the right sign in 15 of the 15 of 0.2 eV or more. It missed 34 binding energies by 0.20 eV on average, or 0.05% (RPBE by 0.26 eV and PBEsol by 0.27 eV), and by 0.7 at most. In a change of those from one species or surface to another it missed by 0.29 eV, or 23% of the changes' mean size. That met our own marks. It had no case like this one, with such a species on this sort of substrate, so these values' errors may be larger. The scale of As is set in a metallic crystal, and carries over to other materials less well. On such scales r²SCAN's binding energies of gases were off from measurements by -0.1 to +0.1 eV for Sn, -1.2 to -0.3 eV for Ti, -1.1 to -0.3 eV for Cr, +0.3 to +0.4 eV for Fe and +0.2 to +0.9 eV for Co (at most 0.3%), and no other element was tested. A distance between such a line and another element's has that error too, and shifts between like compounds should be surer. On the molecules by which we chose the PAW files, r²SCAN's shifts differed on average from those of all-electron PySCF, whose whole core relaxes, by 0.07 eV for As (3%; 3 molecules; 0.03 eV in the final-state part alone), 0.09 eV for Cl (3%; 7 molecules; 0.03 eV in the final-state part alone) and 0.09 eV for Cu (16%; 3 molecules; 0.10 eV in the final-state part alone). In tests on Al, Cu or Ru, a line moved by 0.02 eV on average and 0.07 at most with the holes twice as far apart, at the same coverage (6 holes, in PBEsol); by 0.01 eV on average and 0.02 at most with a finer k-mesh (6 holes, in PBEsol); by 0.04 eV on average and 0.14 at most with a cutoff of 600 eV and exact projectors (6 holes, in r²SCAN). At the top of a tall species the holes' distance moved one by 0.11 eV. No thicker slab of a metal was tested. No shift of a surface species from a free molecule was checked against measurements, and such a one also has the error of the face's vacuum level. The lines are for this coverage, and include the field of the species in the other cells. In three PBEsol tests outside metals, a quarter of the coverage moved a line by 0.14 to 0.37 eV, or 14 to 27% of the species' change to the vacuum level. A line also depends on its structure: bonds 0.02 Å shorter moved one molecule's Hf 4f by 0.22 eV.", "substrate": {"about": "Its own lines are of a hole in a supercell of 64 atoms of the bulk crystal, at the slab's calculated lattice. The scales' crystals have lattices of their own, so even a pure metal's line can differ a little from the one that sets its scale.", "binding_energy_eV": {"Cu 2p3/2": {"r²SCAN": 932.8, "RPBE": 932.81, "PBEsol": 932.81}}, "clean_face's_work_function_eV": {"r²SCAN": 4.85, "RPBE": 4.61, "PBEsol": 4.92}, "work_function_with_the_species_in_r²SCAN_eV": 5.29}, "lines": [{"line": "As 3d5/2", "atom": "As1", "which_is": "As, bonded to 3 Cu of the surface", "atoms_like_it_with_itself": 1, "bond_lengths_ang": {"surface Cu": [2.3, 2.3, 2.35]}, "height_over_the_clean_face's_outermost_heavy_atom_ang": 1.7, "binding_energy_eV": {"r²SCAN": 39.93, "RPBE": 40.12, "PBEsol": 40.19}, "shifts": [{"from": "free AsCl3's As bonded to 3 Cl", "eV": {"r²SCAN": -6.69, "RPBE": -6.51, "PBEsol": -6.16}, "initial-state_part_in_r²SCAN_eV": -2.83, "final-state_part_in_r²SCAN_eV": -3.86}], "in_r²SCAN": {"bader_charge_without_and_with_the_hole_e": [-0.13, -0.44], "species'_gain_of_bader_electrons_with_the_hole": 1.3, "correction_for_the_hole's_images_already_included_eV": 0.0}}, {"line": "Cl 2p3/2", "atom": "Cl2", "which_is": "Cl, bonded to 3 Cu of the surface", "atoms_like_it_with_itself": 3, "bond_lengths_ang": {"surface Cu": [2.35, 2.36, 2.36]}, "height_over_the_clean_face's_outermost_heavy_atom_ang": 1.9, "binding_energy_eV": {"r²SCAN": 198.31, "RPBE": 198.38, "PBEsol": 198.39}, "shifts": [{"from": "free AsCl3's Cl bonded to As", "eV": {"r²SCAN": -2.87, "RPBE": -2.94, "PBEsol": -2.72}, "initial-state_part_in_r²SCAN_eV": -0.11, "final-state_part_in_r²SCAN_eV": -2.76}], "in_r²SCAN": {"bader_charge_without_and_with_the_hole_e": [-0.52, -0.01], "species'_gain_of_bader_electrons_with_the_hole": 0.59, "range_of_the_like_atoms'_initial-state_shifts_from_this_one_eV": [-0.14, 0.0], "correction_for_the_hole's_images_already_included_eV": -0.01}}, {"line": "Cu 2p3/2", "atom": "Cu3", "which_is": "surface Cu bonded to 9 Cu, and to As of the species", "atoms_like_it_with_itself": 3, "bond_lengths_ang": {"Cu": "2.44 to 2.64", "species As": [2.3]}, "height_over_the_clean_face's_outermost_heavy_atom_ang": 0.0, "binding_energy_eV": {"r²SCAN": 932.91, "RPBE": 932.93, "PBEsol": 932.93}, "shifts": [{"from": "the substrate's own line", "eV": {"r²SCAN": 0.1, "RPBE": 0.12, "PBEsol": 0.12}, "initial-state_part_in_r²SCAN_eV": 0.2, "final-state_part_in_r²SCAN_eV": -0.1}], "in_r²SCAN": {"bader_charge_without_and_with_the_hole_e": [-0.02, 0.48], "range_of_the_like_atoms'_initial-state_shifts_from_this_one_eV": [-0.14, 0.03], "correction_for_the_hole's_images_already_included_eV": 0.0}}, {"line": "Cu 2p3/2", "atom": "Cu4", "which_is": "surface Cu bonded to 9 Cu, and to Cl of the species", "atoms_like_it_with_itself": 9, "bond_lengths_ang": {"Cu": "2.48 to 2.54", "species Cl": [2.38]}, "height_over_the_clean_face's_outermost_heavy_atom_ang": 0.0, "binding_energy_eV": {"r²SCAN": 932.59, "RPBE": 932.6, "PBEsol": 932.6}, "shifts": [{"from": "the substrate's own line", "eV": {"r²SCAN": -0.21, "RPBE": -0.21, "PBEsol": -0.21}, "initial-state_part_in_r²SCAN_eV": -0.35, "final-state_part_in_r²SCAN_eV": 0.14}], "in_r²SCAN": {"bader_charge_without_and_with_the_hole_e": [0.14, 0.64], "range_of_the_like_atoms'_initial-state_shifts_from_this_one_eV": [-0.13, 0.04], "correction_for_the_hole's_images_already_included_eV": 0.0}}], "agreement_of_the_functionals": {"shifts_whose_sign_they_agree_on": 4, "shifts_whose_sign_they_disagree_on": 0, "their_mean_span": "0.19 eV, or 8% of the shifts' mean size"}, "clean_face's_top_atoms'_binding_energies_in_r²SCAN_eV": ["Cu bonded to 9 Cu, 0.0 Å deep: 932.48", "Cu bonded to 12 Cu, 2.0 Å deep: 932.77"], "structure": {"about": "In Å, with z along the outward normal. The atoms with lines are numbered, and the rest of the species and the slab's nearest atoms follow.", "cell_ang": [[10.07, 0.0, 0.0], [-5.035, 8.721, 0.0], [0.0, 0.0, 19.0]], "atoms": ["As1 0.00 0.00 0.00", "Cl2 -2.41 4.44 0.12", "Cu3 -1.22 0.83 -1.76", "Cu4 2.64 2.99 -1.71", "Cl -4.97 0.07 0.14", "Cl 1.39 3.82 0.14", "Cu 0.09 -1.46 -1.77", "Cu 1.38 5.20 -1.72", "Cu 1.37 0.79 -1.73", "Cu -6.23 0.82 -1.70", "Cu -2.44 2.96 -1.71", "Cu -1.16 5.19 -1.72", "Cu -4.94 -1.39 -1.71", "Cu -3.72 5.15 -1.71", "Cu -3.68 0.81 -1.70", "Cu 0.11 2.94 -1.69", "Cu -2.44 1.53 -3.75", "Cu 5.11 2.99 -1.82", "Cu 3.87 5.15 -1.79", "Cu -2.38 -1.37 -1.75", "Cu 2.62 1.53 -3.74", "Cu 0.10 1.53 -3.77", "Cu 3.86 3.69 -3.79", "Cu 1.35 3.70 -3.77", "Cu -1.15 -0.66 -3.80", "Cu 2.58 -1.37 -1.78", "Cu -1.14 3.69 -3.75", "Cu 1.36 8.06 -3.77", "Cu 2.60 5.88 -3.78", "Cu 5.13 1.50 -3.78"]}, "run_times": ["the ground state of a slab in VASP, in PBEsol and then RPBE and then r²SCAN (68 atoms): 1,847 s on 16 vCPUs (AMD EPYC).", "a core hole of a slab in VASP, in PBEsol and then RPBE and then r²SCAN, 4 runs (68 atoms): 1,430 to 2,230 s each on 16 vCPUs (AMD EPYC, Intel Xeon)."]}